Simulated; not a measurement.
{"formula": "Ag5Au6Ge", "space_group": "Immm", "property": "optical response and colour of a metal", "method": {"name": "r²SCAN", "program": "dft", "known_error": "In our tests on 21 metals, its reflectance near 633 nm missed the measured one by 4 percentage points in the median, but by 19 to 28 in copper, TiN and AuAl₂, and in an earlier test by 38 in VN."}, "notes": ["The spectrum is that of independent particles, without local fields or spin–orbit coupling. The free electrons' damping isn't calculated, but taken as 0.1 eV. The transitions between bands are smeared by 0.1 eV, and their lifetimes, which would smooth peaks and dips, are left out.", "A reflectance is a flat surface's at normal incidence, and the colour is that of its mirror reflection in daylight. They and ε are means over polarisations. The film is free-standing and has that mean ε, and the sunlight is AM1.5G. The sphere is far smaller than the wavelength, and a value for a range is a mean over photon energy.", "r²SCAN puts the filled d bands of Ag and Au too high, so any transitions from them begin too low, in a true metal by some tenths of an eV.", "The lowest plasmon is taken as the first energy at which ε₁ rises through zero with an ε₂ under 2, or under 5 if that zero is sharp."], "structure": {"cell": {"a": 4.152, "b": 8.13, "c": 12.395}, "sites": [["Ag", "2a", 0, 0, 0], ["Ag", "4i", 0, 0, 0.3281], ["Ag", "4j", 0.5, 0, 0.1629], ["Au", "4h", 0, 0.2436, 0.5], ["Au", "8l", 0, 0.2527, 0.1661], ["Ge", "2d", 0.5, 0, 0.5]], "relaxed_in": "r²SCAN", "starting_structure": "a calculated one from the Alexandria database"}, "values": {"unscreened_plasma_energy_of_free_electrons_eV": 6.03, "least_unscreened_plasma_energy_over_polarisations_eV": 5.81, "polarisation_of_plasmon_and_onset": "none, as they are those of the mean ε", "lowest_plasmon_eV": null, "interband_onset_eV": null, "reflectance_percent": {"450 nm": 54, "550 nm": 72, "633 nm": 78, "650 nm": 79}, "permittivity_at_633_nm": {"ε1": -15, "ε2": 9.6}, "interband_ε2": {"0.5 eV": 139, "0.75 eV": 81, "1 eV": 41, "1.25 eV": 25, "1.5 eV": 16, "2 eV": 9.1, "3 eV": 8.1, "5 eV": 4.5}, "plasmonic_quality_−ε1/ε2_at_633_nm": 1.6, "colour_CIELAB": {"L*": 88, "a*": -1, "b*": 14, "C*": 14}, "sunlight_absorbed_by_an_opaque_piece_percent": 23, "daylight_through_a_10_nm_film_percent": 37, "width_of_hyperbolic_range_eV": 0.0, "absorption_of_a_small_sphere_in_water_um2_per_um3": {"400 to 700 nm": 25, "700 to 1350 nm": 2.2}, "mean_interband_ε2_from_800_to_2500_nm": 54}, "ground_state": {"method": "r²SCAN", "program": "dft", "energy_above_hull_meV_per_atom": 56, "magnetic_order": "none"}, "notes_on_the_results": {"notes": ["The free electrons' plasma energy is 6.03 eV (6.2 along a, 6.1 along b and 5.8 along c). The mean ε₁ first rises through zero at 7.17 eV, but with an ε₂ of 3.2 that is too damped to count as a plasmon. With such a loss a zero counts only if its width is under a fifth of its energy, and this one's width is more than that energy. The mean ε has no plasmon up to 23 eV.", "The mean ε₂ of the transitions between bands is already over 1 at 0.3 eV, the lowest energy that is looked at, so no onset is given.", "At 633 nm, depending on the polarisation, it reflects 79% along a, 74% along b and 79% along c, a contrast of 5 points.", "The absorption of a small sphere of it in water has no strong, clear peak between 0.5 and 5 eV, but rises to 89 μm² per μm³ by 5 eV. The sphere's plasmon needs ε₁ near −3.5 and a small ε₂.", "From 6.34 eV to 6.86 eV, ε₁ is negative for one polarisation and positive for another, and that is the widest of several such stretches. But to count as hyperbolic it has to be larger in size than ε₂ in both, and no such range is 0.05 eV wide. Within that stretch it comes nearest at 6.56 eV, where ε is 0.16 + 3.6i along a, −0.34 + 3.8i along b and −0.31 + 3.5i along c."]}, "run_times": {"this_property": ["r²SCAN single point with independent-particle optics (12 atoms, 288 k-points, 72-point k-mesh for the optics, 176 bands, k·p interpolation between the k-points): 93 s on 4 vCPUs (AMD EPYC)."]}}